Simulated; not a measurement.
{"material": "amorphous SiO₂/largely crystalline HfO₂ with an oxide layer of 50% Ca and 50% Ta", "family": "dipole layers between amorphous silica and largely crystalline hafnia", "design": {"dopant": "Ta", "codopant": "Ca", "share": 50}, "added_cations_1e14_per_cm2": {"Ca": 3.63, "Ta": 3.63}, "method": "Learned potentials made this structure. NEP89 quenched the two films, and PET-MAD relaxed them, and then, with every mass set to 25 u, melted the middle of the stack at 5000 K, held it at 3200 K for 4.5 ps, cooled it to 1400 K in 9 ps and then to 100 K, and relaxed it. r²SCAN at 500 eV (PAW, Γ point, dipole correction) then relaxed it for up to 12 steps, towards 0.12 eV/Å. Atoms tagged 0 stayed where the potentials put them, and those tagged 2 moved as one body. The undoped stacks' and crystalline oxides' values were calculated beforehand in the DFT code, with the same PAW files. A threshold shift is the vacuum step of a blank, which is the same stack with a layer of HfO₂, less this stack's.", "check_against_measurements": "This method missed its check: for six elements, differences between mean shifts were 0.32 V off, where 0.25 was allowed and predicting no change gives 0.44. That supports a large change's direction, and not its size. The other quantities are unchecked. No measured shift was compared for Ca.", "limits": "There is no silicon channel, gate metal or fixed charge, and the layer was put at the interface by hand. The potentials have no explicit long-range electrostatics. PET-MAD's energies favour large dipoles more than r²SCAN's do, so it probably exaggerates differences between layers. The slab's free faces can set its gap. The melt's height is fixed by an assumed volume for each oxide, which the added thickness mostly repeats.", "note": "This is one small glass. Its step scatters from glass to glass by 0.6 to 1.2 V, depending on the layer, so only the mean of many is a prediction. A state's shares are as the DFT code divides it among the atoms, and another division would give other shares.", "zero_of_the_shifts": "The blank only adds HfO₂ to HfO₂, which should shift nothing, yet its vacuum step lies 0.26 ± 0.05 V from that of the stack with no layer, for an unknown cause. So the zero of these shifts is unsure by about that much, and those from the blank were mostly more negative than the measured ones.", "threshold_shift_of_all_cells_V": {"mean": -0.554, "standard_error": 0.076, "cells": 128, "mean_from_the_stack_with_no_layer": -0.289}, "r2SCAN": {"vacuum_step_hafnia_less_silica_eV": -0.897, "slab_gap_eV": 3.955, "highest_filled_state_shares": {"O": 0.95, "Si": 0.0, "Hf": 0.03, "Ta": 0.01, "Ca": 0.0}, "lowest_empty_state_shares": {"O": 0.4, "Si": 0.0, "Hf": 0.48, "Ta": 0.12, "Ca": 0.0}, "threshold_shift_V": -0.521, "largest_force_left_eV_per_angstrom": 0.116, "dopants": {"Ca": {"effective_coordination_number": 5.15, "oxygen_bond_angstrom": 2.336, "share_of_its_oxygens_on_Si": 0.35, "share_of_its_oxygens_on_Hf": 0.75}, "Ta": {"effective_coordination_number": 4.75, "oxygen_bond_angstrom": 1.913, "share_of_its_oxygens_on_Si": 0.11, "share_of_its_oxygens_on_Hf": 0.79}}, "Si_O_Si_bridges": 44, "oxygens_on_one_Si": 8, "O_O_bonds": 0}, "structure_from_the_learned_potentials": {"cell_angstrom": [10.5, 10.5, 29.0], "elements": "O O O O O O Si O O O O O Si Si O O Si O O Si O O Si Si O O O Si O Si Si O O O O O Si O O O Si O O Si Si Si O Si Si Si Si Si O O Si Si O O O O O Si O O Si O O O O O O O Hf O Hf Hf O Hf Hf Hf O Hf O O O O O O O Hf Hf O Hf Hf O O O O Hf O O O Hf O O O O Hf O O O O O Hf O O O Hf Hf Hf O Hf O O O Hf Hf O O O O O O O O O O Hf Hf O O O Hf O O O Ta Ca O Ta O O Ca Ca Ta O O O Ca O O O O O O Ta", "tags": "1101110100001111010000111111010101100110101000101111100111111001100000012111212122221221212121112122112121121112211121111222212211221222212111221111111111111111111111", "positions_angstrom": [[8.587, 4.614, 10.677], [3.194, 5.437, 13.833], [5.738, 10.232, 6.139], [2.085, 5.92, 11.377], [7.447, 7.678, 15.96], [4.561, 2.266, 9.823], [6.43, 6.566, 7.367], [1.688, 8.586, 11.284], [1.25, 0.537, 7.252], [0.655, 1.933, 5.132], [3.642, 8.702, 6.577], [6.142, 5.999, 8.889], [4.505, 3.667, 10.571], [4.736, 6.211, 9.65], [10.043, 1.351, 8.936], [5.81, 8.807, 12.118], [0.728, 7.141, 7.768], [2.158, 1.604, 9.41], [9.621, 7.134, 5.221], [8.644, 1.46, 8.106], [10.139, 5.967, 7.526], [3.02, 0.403, 5.459], [2.425, 4.851, 12.548], [9.922, 10.338, 13.971], [5.883, 0.735, 12.506], [7.911, 2.247, 11.618], [8.471, 0.595, 13.482], [10.278, 4.605, 14.09], [0.461, 9.756, 5.026], [6.085, 7.175, 12.15], [0.999, 1.764, 8.289], [3.968, 4.793, 9.544], [2.16, 6.698, 7.116], [1.035, 7.253, 9.305], [6.091, 3.901, 10.92], [4.944, 6.432, 6.653], [1.363, 0.512, 5.636], [7.762, 2.564, 9.031], [0.727, 10.274, 12.991], [7.773, 0.113, 7.88], [3.685, 0.982, 9.443], [8.379, 9.39, 5.71], [7.574, 6.889, 11.556], [7.14, 9.61, 6.767], [4.124, 10.233, 6.516], [3.674, 7.267, 7.288], [3.58, 3.799, 11.923], [10.28, 2.947, 6.116], [1.117, 7.132, 10.887], [7.27, 1.554, 12.91], [1.948, 9.204, 12.768], [7.594, 3.336, 10.466], [10.122, 6.767, 11.364], [0.056, 8.493, 7.173], [9.87, 8.713, 5.72], [4.796, 10.104, 12.0], [3.457, 9.868, 12.869], [1.94, 7.928, 13.719], [2.805, 1.759, 14.195], [0.271, 5.526, 15.346], [9.074, 5.31, 13.22], [9.252, 5.818, 6.169], [8.962, 2.128, 6.654], [4.938, 6.548, 11.198], [8.833, 5.877, 11.698], [9.746, 4.379, 5.525], [3.961, 7.389, 8.883], [6.796, 8.162, 7.43], [7.65, 5.815, 6.575], [4.055, 0.388, 8.01], [0.745, 3.134, 7.432], [4.188, 10.379, 10.519], [5.169, 6.642, 22.443], [8.571, 6.468, 20.366], [3.575, 7.575, 19.743], [4.88, 4.306, 17.696], [5.168, 2.758, 23.917], [6.467, 8.882, 19.907], [3.418, 4.054, 23.547], [1.262, 9.591, 17.365], [1.669, 2.759, 23.919], [6.92, 9.305, 23.544], [10.419, 0.275, 22.158], [6.919, 2.804, 21.962], [6.303, 2.788, 17.828], [5.171, 8.01, 23.914], [5.168, 10.451, 23.969], [5.641, 8.096, 18.242], [3.417, 2.804, 21.962], [10.31, 7.682, 19.773], [3.419, 9.305, 23.544], [6.933, 0.195, 18.942], [6.916, 4.054, 23.547], [10.412, 2.741, 19.638], [4.454, 7.897, 15.674], [1.689, 6.983, 20.366], [3.419, 0.276, 22.155], [1.249, 4.314, 19.385], [8.667, 6.641, 22.445], [10.422, 8.055, 21.958], [9.701, 9.41, 17.051], [8.226, 3.868, 19.815], [10.419, 9.302, 23.546], [0.418, 9.511, 19.276], [3.42, 5.527, 22.158], [8.348, 1.437, 16.808], [4.635, 9.342, 20.266], [1.668, 6.64, 22.442], [8.822, 1.436, 20.209], [5.557, 6.793, 20.395], [2.675, 0.492, 16.893], [8.669, 8.009, 23.916], [8.668, 10.451, 23.974], [6.808, 2.194, 19.704], [10.435, 6.621, 18.081], [5.398, 5.372, 16.044], [10.42, 2.802, 21.965], [6.494, 1.818, 15.978], [8.997, 10.433, 18.548], [3.098, 3.736, 20.031], [3.524, 2.874, 18.343], [5.17, 1.391, 22.444], [3.42, 8.054, 21.96], [1.668, 5.2, 23.97], [5.168, 5.2, 23.971], [2.779, 6.933, 15.245], [1.669, 1.391, 22.446], [8.67, 2.76, 23.919], [5.56, 4.055, 19.92], [1.379, 3.097, 16.315], [8.665, 5.2, 23.973], [6.917, 5.527, 22.157], [2.746, 5.46, 16.691], [6.922, 8.055, 21.959], [1.668, 8.009, 23.913], [6.921, 0.279, 22.156], [1.67, 10.45, 23.972], [0.939, 5.047, 17.394], [10.418, 4.054, 23.548], [0.118, 1.304, 18.107], [3.7, 5.505, 19.073], [2.781, 8.802, 18.472], [8.671, 1.392, 22.448], [10.416, 5.527, 22.159], [9.864, 3.67, 17.713], [6.64, 5.701, 18.102], [10.013, 2.244, 16.34], [3.486, 0.484, 19.252], [8.532, 8.818, 19.646], [5.88, 7.142, 16.641], [1.72, 1.924, 20.297], [1.002, 4.229, 13.066], [5.306, 4.51, 13.955], [9.693, 7.508, 15.874], [7.047, 5.34, 19.879], [0.026, 0.698, 15.257], [5.094, 1.554, 20.41], [6.007, 0.087, 15.599], [7.033, 9.113, 14.282], [9.597, 3.296, 14.798], [4.668, 2.943, 15.917], [6.03, 6.644, 13.627], [1.431, 8.037, 16.227], [9.313, 8.897, 14.219], [6.806, 2.586, 14.086], [2.934, 2.074, 15.892]]}, "structure_after_r2SCAN": {"cell_angstrom": [10.5, 10.5, 29.0], "elements": "O O O O O O Si O O O O O Si Si O O Si O O Si O O Si Si O O O Si O Si Si O O O O O Si O O O Si O O Si Si Si O Si Si Si Si Si O O Si Si O O O O O Si O O Si O O O O O O O Hf O Hf Hf O Hf Hf Hf O Hf O O O O O O O Hf Hf O Hf Hf O O O O Hf O O O Hf O O O O Hf O O O O O Hf O O O Hf Hf Hf O Hf O O O Hf Hf O O O O O O O O O O Hf Hf O O O Hf O O O Ta Ca O Ta O O Ca Ca Ta O O O Ca O O O O O O Ta", "tags": "1101110100001111010000111111010101100110101000101111100111111001100000012111212122221221212121112122112121121112211121111222212211221222212111221111111111111111111111", "positions_angstrom": [[8.563, 4.507, 10.79], [3.078, 5.287, 13.854], [5.738, 10.232, 6.139], [2.001, 5.832, 11.393], [7.214, 7.468, 16.059], [4.56, 2.228, 9.818], [6.43, 6.566, 7.367], [1.585, 8.502, 11.364], [1.25, 0.537, 7.252], [0.655, 1.933, 5.132], [3.642, 8.702, 6.577], [6.142, 5.999, 8.889], [4.478, 3.629, 10.564], [4.724, 6.186, 9.641], [10.045, 1.345, 8.924], [5.718, 8.726, 12.152], [0.728, 7.141, 7.768], [2.154, 1.596, 9.407], [9.621, 7.134, 5.221], [8.644, 1.46, 8.106], [10.139, 5.967, 7.526], [3.02, 0.403, 5.459], [2.335, 4.735, 12.541], [9.767, 10.165, 14.094], [5.772, 0.657, 12.547], [7.808, 2.146, 11.701], [8.345, 0.446, 13.553], [10.255, 4.461, 14.149], [0.461, 9.756, 5.026], [6.007, 7.098, 12.199], [0.999, 1.764, 8.289], [3.966, 4.762, 9.524], [2.16, 6.698, 7.116], [1.009, 7.226, 9.318], [6.057, 3.855, 10.942], [4.944, 6.432, 6.653], [1.363, 0.512, 5.636], [7.763, 2.519, 9.085], [0.586, 10.107, 13.133], [7.773, 0.113, 7.88], [3.671, 0.95, 9.454], [8.379, 9.39, 5.71], [7.512, 6.782, 11.662], [7.14, 9.61, 6.767], [4.124, 10.233, 6.516], [3.674, 7.267, 7.288], [3.509, 3.72, 11.889], [10.28, 2.947, 6.116], [1.044, 7.06, 10.906], [7.165, 1.434, 12.992], [1.856, 9.11, 12.851], [7.56, 3.247, 10.541], [10.047, 6.688, 11.367], [0.056, 8.493, 7.173], [9.87, 8.713, 5.72], [4.703, 10.024, 12.026], [3.35, 9.814, 12.877], [1.924, 7.833, 13.797], [2.444, 1.49, 14.36], [0.333, 5.375, 15.381], [9.068, 5.25, 13.316], [9.252, 5.818, 6.169], [8.962, 2.128, 6.654], [4.898, 6.484, 11.198], [8.79, 5.791, 11.786], [9.746, 4.379, 5.525], [3.961, 7.389, 8.883], [6.796, 8.162, 7.43], [7.65, 5.815, 6.575], [4.055, 0.388, 8.01], [0.745, 3.134, 7.432], [4.13, 10.334, 10.531], [4.814, 6.372, 22.581], [8.214, 6.202, 20.486], [3.212, 7.284, 19.896], [4.513, 4.114, 17.741], [4.813, 2.488, 24.054], [6.143, 8.632, 20.034], [3.063, 3.784, 23.684], [0.957, 9.326, 17.483], [1.314, 2.488, 24.056], [6.565, 9.035, 23.682], [10.064, 0.005, 22.296], [6.563, 2.534, 22.1], [5.944, 2.549, 17.948], [4.816, 7.74, 24.052], [4.813, 10.18, 24.106], [5.425, 7.871, 18.338], [3.062, 2.533, 22.099], [9.97, 7.422, 19.898], [3.064, 9.034, 23.682], [6.623, -0.043, 19.066], [6.561, 3.784, 23.684], [10.111, 2.478, 19.772], [4.185, 7.561, 15.829], [1.33, 6.727, 20.518], [3.064, 0.006, 22.292], [0.985, 4.025, 19.577], [8.312, 6.37, 22.582], [10.067, 7.784, 22.095], [9.386, 9.156, 17.179], [7.84, 3.601, 19.905], [10.064, 9.032, 23.683], [0.092, 9.252, 19.395], [3.065, 5.256, 22.295], [8.07, 1.354, 16.849], [4.304, 9.056, 20.389], [1.313, 6.37, 22.58], [8.5, 1.195, 20.337], [5.192, 6.523, 20.527], [2.383, 0.22, 17.06], [8.314, 7.739, 24.053], [8.313, 10.181, 24.111], [6.449, 1.934, 19.804], [10.248, 6.372, 18.197], [5.323, 5.077, 16.111], [10.064, 2.532, 22.102], [6.211, 1.684, 16.053], [8.692, 10.181, 18.687], [2.871, 3.394, 20.164], [3.214, 2.617, 18.414], [4.815, 1.121, 22.581], [3.065, 7.783, 22.097], [1.313, 4.93, 24.107], [4.813, 4.93, 24.108], [2.482, 6.674, 15.319], [1.313, 1.12, 22.583], [8.315, 2.489, 24.056], [5.159, 3.809, 20.059], [1.164, 2.878, 16.506], [8.31, 4.93, 24.11], [6.562, 5.256, 22.294], [2.662, 5.151, 16.78], [6.567, 7.785, 22.096], [1.313, 7.738, 24.051], [6.566, 0.008, 22.294], [1.314, 10.179, 24.109], [0.844, 4.787, 17.645], [10.062, 3.784, 23.686], [-0.219, 1.09, 18.228], [3.293, 5.243, 19.2], [2.439, 8.495, 18.608], [8.316, 1.121, 22.585], [10.061, 5.256, 22.296], [9.664, 3.514, 17.824], [6.257, 5.46, 18.26], [9.763, 2.09, 16.446], [3.139, 0.173, 19.393], [8.218, 8.587, 19.814], [5.666, 6.878, 16.752], [1.398, 1.634, 20.432], [0.923, 4.076, 13.056], [5.204, 4.421, 14.001], [9.461, 7.242, 15.963], [6.668, 5.076, 20.034], [-0.195, 0.502, 15.423], [4.708, 1.327, 20.528], [5.786, -0.054, 15.646], [6.868, 8.948, 14.406], [9.529, 3.181, 14.871], [4.366, 2.723, 15.972], [5.897, 6.568, 13.674], [1.168, 7.82, 16.293], [9.149, 8.723, 14.338], [6.673, 2.45, 14.175], [2.665, 1.801, 16.045]]}, "run_times": ["melt and quench of 2 cells with the learned potential PET-MAD, 64 runs (166 atoms): 2,098 to 5,606 s each on 4 vCPUs (AMD EPYC, Intel Xeon).", "r²SCAN relaxation, 128 runs (166 atoms): 123 to 838 s each on 16 vCPUs (AMD EPYC, Intel Xeon).", "HSE06 single point, 4 runs (166 atoms): 647 to 908 s each on 16 vCPUs (AMD EPYC, Intel Xeon)."]}